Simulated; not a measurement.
{"formula": "Mg30FeCrO32", "space_group": "Pmmm", "property": "effective masses", "method": {"name": "r²SCAN+U without spin–orbit coupling or phonons, as the bare bands' conductivity masses, averaged over each edge's carriers at 300 K", "program": "The DFT code and BoltzTraP2 26.3.1"}, "notes": ["A carrier's mass is the harmonic mean over directions.", "The distance to the next band is the least at one k-point, among the states within 0.1 eV of the edge.", "A density-of-states mass is that of one band with both spins which would hold as many carriers.", "The moments are held in their order, which a real crystal may have lost at 300 K. Another order, even of nearly the same energy, can halve or double a heavy mass.", "Values are capped at 50 mₑ. A heavier mass is only rough, and the interpolation's noise can make it far too light.", "The calculated cell is nearly 32 copies of a smaller one. That folds the bands, so the next band can be the same one, brought from another wavevector.", "These masses can depend strongly on the U, and with the same U two codes differed by a quarter in one of our tests. Real carriers in such a crystal may hop as small polarons, which are left out.", "The remaining notes are on the crystal's structure and ground state.", "In our tests on oxides, the gap in r²SCAN with a U missed measured ones by 0.5 eV on average, and was about as often too wide as too narrow.", "r²SCAN+U can choose the wrong magnetic order, or give one to a crystal that really has none.", "With a U, an order of the d orbitals can distort a crystal far more than it really does."], "caution": "Some of these results are doubtful; see the notes after them.", "structure": {"cell": {"a": 8.384, "b": 8.439, "c": 8.48}, "sites": [["Mg", "1a", 0, 0, 0], ["Mg", "1b", 0.5, 0, 0], ["Mg", "1c", 0, 0, 0.5], ["Mg", "1d", 0.5, 0, 0.5], ["Mg", "1e", 0, 0.5, 0], ["Mg", "1h", 0.5, 0.5, 0.5], ["Mg", "4u", 0, 0.25, 0.2485], ["Mg", "4v", 0.5, 0.2504, 0.2498], ["Mg", "4w", 0.2501, 0, 0.25], ["Mg", "4x", 0.2492, 0.5, 0.2493], ["Mg", "4y", 0.2501, 0.2484, 0], ["Mg", "4z", 0.2501, 0.2485, 0.5], ["Fe", "1f", 0.5, 0.5, 0], ["Cr", "1g", 0, 0.5, 0.5], ["O", "2i", 0.2495, 0, 0], ["O", "2j", 0.2505, 0, 0.5], ["O", "2k", 0.2523, 0.5, 0], ["O", "2l", 0.2466, 0.5, 0.5], ["O", "2m", 0, 0.2482, 0], ["O", "2n", 0, 0.2448, 0.5], ["O", "2o", 0.5, 0.243, 0], ["O", "2p", 0.5, 0.2501, 0.5], ["O", "2q", 0, 0, 0.2497], ["O", "2r", 0, 0.5, 0.2364], ["O", "2s", 0.5, 0, 0.2511], ["O", "2t", 0.5, 0.5, 0.258], ["O", "8A", 0.25, 0.2505, 0.2501]], "relaxed_in": "r²SCAN+U (U = 2.5 eV on Fe and 1 eV on Cr)", "starting_structure": "a calculated one from the Materials Project"}, "values": {"electron_mass_mₑ": 44, "electron_masses_by_direction_mₑ": {"along b": 38, "along c": 44, "along a": "over 50"}, "electron_density_of_states_mass_mₑ": 7.7, "effective_density_of_conduction_states_at_300_K_per_cm3": 5.3e+20, "distance_to_the_next_conduction_band_of_its_spin_eV": 0.0, "distance_to_the_conduction_bottom_of_the_other_spin_eV": 0.17, "hole_mass_mₑ": 31, "hole_masses_by_direction_mₑ": {"along c": 13, "along b": 49, "along a": "over 50"}, "hole_density_of_states_mass_mₑ": 7.5, "effective_density_of_valence_states_at_300_K_per_cm3": 5.2e+20, "distance_to_the_next_valence_band_of_its_spin_eV": 1.55, "distance_to_the_valence_top_of_the_other_spin_eV": 2.81}, "ground_state": {"method": "r²SCAN+U", "program": "dft", "energy_above_hull_meV_per_atom": 30, "magnetic_order": "ferrimagnetic"}, "notes_on_the_results": {"notes": ["Electrons: 38.2 mₑ along b, 44.1 along c and 53 along a, with a harmonic mean of 44.3. Their density-of-states mass, that of one band with both spins which would hold as many carriers as all their valleys do, is 7.66 mₑ. At the edge's own wavevector, the next band of its spin lies 0.06 eV higher. Among the states within 0.1 eV of the edge, that vertical distance falls to zero. The other spin's edge lies about 0.17 eV higher.", "Holes: 13.2 mₑ along c, 48.6 along b and 880 along a, with a harmonic mean of 30.9. Their density-of-states mass, that of one band with both spins which would hold as many carriers as all their valleys do, is 7.55 mₑ. At the edge's own wavevector, the next band of its spin lies 1.62 eV lower. Among the states within 0.1 eV of the edge, that vertical distance falls to about 1.55 eV. The other spin's edge lies about 2.81 eV lower.", "The gap of these bands, 1.56 eV, is well under HSE06's, 2.80, but HSE06 can overstate the gaps of such compounds, so either may be the nearer.", "A check of the slopes at some points suggests that the interpolation makes the electrons about 8% too heavy.", "The remaining notes are on the crystal's structure and ground state.", "The crystal's relaxation began in space group P4/mmm with 64 atoms in the primitive cell, and didn't keep that symmetry.", "The lowest calculated mixture of competing phases rests on the fitted energy of Fe, with which that metal's compounds are usually off by 0.1 eV for each of its atoms, and seldom by over 0.3. Alloys and other metal-rich compounds of Fe are left out in r²SCAN+U, and one of them might lower the mixture."], "on_the_method": {"known_error": "We have no test on magnets or on bands as narrow as its electrons' and holes', whose masses depend strongly on the functional and the U, and whose real carriers often hop as small polarons."}}, "run_times": {"this_property": ["r²SCAN+U single point with band energies, 7 runs (64 atoms, 96 k-points, spin-polarised): from 54 s (bands at 35 k-points) to 6.2 min (bands at 160 k-points) on 16 vCPUs, summing to 28 min.", "BoltzTraP2, band interpolation and Boltzmann transport (64 atoms, 6 bands, 114 irreducible k-points): 2 s on 4 vCPUs (AMD EPYC).", "Together these used 7.4 vCPU-hours."]}}